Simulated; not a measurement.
{"formula": "YNiBC", "space_group": "P4/nmm", "property": "Seebeck coefficient against doping and temperature", "of": {"carriers": "electrons"}, "method": {"name": "Boltzmann equation at a constant relaxation time, on r²SCAN's bands with spin–orbit coupling", "program": "The DFT code and BoltzTraP2 26.3.1", "known_error": "In our tests on six undoped semimetals at 300 K, it had the wrong sign in four, and missed the measured coefficients by 9 to 177 μV/K. In later tests with the DFT code on ScAs and WSi₂, whose bands overlap by over 1 eV, it had the right signs, and missed their small coefficients by up to 7 μV/K. Our only test on a doped crystal whose bands overlap by over 0.1 eV in r²SCAN was Cu₃SbSe₄, which is really a semiconductor, and there it missed measured coefficients by up to 340 μV/K."}, "notes": ["Each mass is that of one parabolic band with as many electrons and the same conductivity or Seebeck coefficient. Those are of the electrons alone, and count the undoped crystal's own among them.", "The values without an axis are for grains of all orientations side by side.", "While one sign of carrier conducts, the coefficient depends on how the relaxation time changes with energy, and not on its length. The second set of values has scattering in proportion to the density of states, which in doped crystals missed measurements by more, nearly always falling short, and sometimes had the wrong sign. Among undoped semimetals it had the measured sign in CoSi, NbP, NbAs, TaAs and ScAs, but on r²SCAN's bands not in Fe₂VAl.", "Doping only moves the Fermi level in the static crystal's bands, which is crude at 10²¹ per cm³. Phonon drag and polarons are left out, and whether the crystal can be so doped or so heated isn't calculated."], "caution": "Some of these results are doubtful; see the notes after them.", "structure": {"origin_choice": 2, "cell": {"a": 3.574, "c": 7.541}, "sites": [["Y", "2c", 0.25, 0.25, 0.3343], ["Ni", "2a", 0.75, 0.25, 0], ["B", "2c", 0.25, 0.25, 0.8562], ["C", "2c", 0.25, 0.25, 0.6582]], "relaxed_in": "r²SCAN", "starting_structure": "a calculated one from the Materials Project"}, "values": {"net_doping_per_cm3": [1e+18, 1e+19, 1e+20, 1e+21], "seebeck_coefficient_microvolt_per_K": {"300 K": [-5, -5, -5, -3], "600 K": [-9, -9, -8, -8], "900 K": [-13, -13, -13, -13]}, "seebeck_coefficient_with_scattering_by_density_of_states_microvolt_per_K": {"300 K": [10, 10, 11, 20], "600 K": [20, 20, 20, 25], "900 K": [21, 21, 22, 24]}, "seebeck_coefficient_by_axis_microvolt_per_K": {"a": {"300 K": [-4, -4, -4, -3], "600 K": [-7, -7, -7, -7], "900 K": [-11, -11, -11, -13]}, "c": {"300 K": [-7, -7, -7, -4], "600 K": [-12, -12, -12, -8], "900 K": [-18, -17, -17, -13]}}, "conductivity_over_relaxation_time_1e18_per_ohm_m_s": {"300 K": [230, 230, 230, 240], "600 K": [230, 230, 230, 240], "900 K": [230, 230, 230, 240]}, "conductivity_over_relaxation_time_by_axis_1e18_per_ohm_m_s": {"a": {"300 K": [250, 250, 250, 250], "600 K": [240, 240, 250, 250], "900 K": [250, 250, 250, 250]}, "c": {"300 K": [210, 210, 210, 220], "600 K": [210, 210, 210, 220], "900 K": [200, 200, 200, 210]}}, "undoped_seebeck_coefficient_microvolt_per_K": {"300 K": -5, "600 K": -9, "900 K": -13}, "undoped_seebeck_coefficient_with_scattering_by_density_of_states_microvolt_per_K": {"300 K": 10, "600 K": 20, "900 K": 21}, "undoped_seebeck_coefficient_by_axis_microvolt_per_K": {"a": {"300 K": -4, "600 K": -7, "900 K": -11}, "c": {"300 K": -7, "600 K": -12, "900 K": -18}}, "undoped_conductivity_over_relaxation_time_1e18_per_ohm_m_s": {"300 K": 230, "600 K": 230, "900 K": 230}, "undoped_conductivity_over_relaxation_time_by_axis_1e18_per_ohm_m_s": {"a": {"300 K": 250, "600 K": 240, "900 K": 250}, "c": {"300 K": 210, "600 K": 210, "900 K": 200}}, "undoped_carriers_of_each_sign_per_cm3": {"300 K": 2.2e+21, "600 K": 2.3e+21, "900 K": 2.4e+21}, "fermi_level_above_the_conduction_band_bottom_eV": {"300 K": [0.67, 0.67, 0.67, 0.74], "600 K": [0.66, 0.66, 0.67, 0.73], "900 K": [0.65, 0.65, 0.66, 0.72]}, "conductivity_mass_in_electron_masses": {"300 K": [0.73, 0.73, 0.74, 0.82], "600 K": [0.74, 0.74, 0.75, 0.82], "900 K": [0.75, 0.75, 0.75, 0.81]}, "seebeck_mass_in_electron_masses": {"300 K": [0.73, 0.73, 0.74, 0.92], "600 K": [0.84, 0.84, 0.86, 1.1], "900 K": [1.0, 1.0, 1.0, 1.3]}, "highest_power_factor_over_relaxation_time_1e10_W_per_m_K2_s": {"300 K": 0.56, "600 K": 1.7, "900 K": 4.2}, "doping_at_that_power_factor_per_cm3": {"300 K": 1e+17, "600 K": 1e+17, "900 K": 1e+21}, "seebeck_coefficient_at_that_power_factor_microvolt_per_K": {"300 K": -5, "600 K": -9, "900 K": -13}, "overlap_of_these_bands_eV": 1.27}, "ground_state": {"method": "r²SCAN", "program": "dft", "energy_above_hull_meV_per_atom": 0, "magnetic_order": "none"}, "notes_on_the_results": {"notes": ["The undoped crystal's own electrons and holes change the coefficient by 10 μV/K or more up to 10²¹ per cm³ at 300 K, up to 10²¹ at 600 K and up to 10²¹ at 900 K, and the second set's often at heavier doping and lower temperature too. Those values hang on the overlap, and on giving electrons and holes the same relaxation time. r²SCAN can close a real gap. HSE06 gives these bands no gap.", "The bands have an overlap of 1.27 eV, against an overlap of 1.24 eV without spin–orbit coupling. A narrow gap or an overlap can change much with the method, and these results with it.", "Within 0.3 eV of their bottom, the conduction bands have minima at a point near k = (0.44, 0.44, 0.5) (4 valleys). Here k is in the reciprocal axes of the conventional cell. Valleys with a barrier of under 15 meV between them count as one.", "BoltzTraP2 interpolated the bands from 757 k-points that symmetry leaves distinct, and misses further points in and around the overlap by about 3 meV.", "If the real crystal has a gap, even HSE06 may leave it too narrow or closed, since the structure was relaxed without one, which can move the bonds that set it.", "The undoped values hang on the overlap, and the coefficient above all on the assumption that electrons and holes have the same relaxation time. At 300, 600 and 900 K the two sets disagree even in its sign, so the bands alone don't settle it.", "The highest power factor is sought among the dopings of 10¹⁷ to 10²¹ per cm³ that give the coefficient the carriers' own sign, and leave the Fermi level within 0.5 eV of the overlap. At 300, 600 and 900 K it is still rising at one of those limits. At 300, 600 and 900 K its coefficient is under 100 μV/K in size, so the carriers' own conduction of heat would leave a poor thermoelectric."]}, "run_times": {"this_property": ["r²SCAN+SOC single point with band energies, 4 runs (8 atoms, 512 k-points): from 13 s (bands at 50 k-points) to 20 s (bands at 265 k-points) on 16 vCPUs (AMD EPYC), summing to 71 s.", "BoltzTraP2, band interpolation and Boltzmann transport (8 atoms, 12 bands, 757 irreducible k-points): 32 s on 4 vCPUs (AMD EPYC).", "BoltzTraP2, band interpolation and search for valleys (8 atoms, 12 bands, 757 irreducible k-points): 25 s on 4 vCPUs (AMD EPYC).", "Together these used 23 vCPU-minutes."]}}